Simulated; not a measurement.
{"formula": "Mn4Fe2P3", "space_group": "Amm2", "property": "relaxed structure and formation energy", "method": {"name": "r²SCAN", "program": "dft", "known_error": "On magnetic metals in our tests, it missed measured formation enthalpies by 0.08 eV per atom and volumes by 2% on average. Its competing phases and elements may have used any of our builds. Put on one zero, their energies agreed within 0.13 meV per atom in nine of ten, but about one magnetic run in fifty ended in another state."}, "notes": ["A learned potential took the relaxation's first steps, and DFT finished it. No distortion of lower symmetry was looked for, except any that an order of spins or orbitals brings, so the crystal may be unstable against one.", "The hull is built from a list of measured and predicted phases of these elements, in the same method. Most of those were relaxed by a learned potential and then loosely by DFT, which in a few left the potential's cell as it was.", "In our tests the cohesive energies of 22 transition metals missed by 0.4 eV per atom on average, and a compound carries its elements' errors in proportion.", "The states at the Fermi level are averaged over about 0.1 eV.", "A label such as Mn1 counts that element's sites, in the structure's order.", "Our list of phases has no other structure of this formula, so none was compared.", "r²SCAN puts the magnetic metals Cr, Fe and Co too low in energy beside many of their compounds, so one that has been made can seem unstable, most of all where that element is among its competing phases. In our tests, the formation energies of CoSb, Co₂P, Zr₂Co, HfCo₂, FeGe, FeSi and Cr₃Si lay about 0.1 to 0.2 eV per atom above measured ones, but those of Pt's alloys with Cr or Fe (CrPt₃, FePt, FePt₃ and Fe₃Pt) lay about as far below.", "r²SCAN can give a metal moments that are too large, or that the real one lacks, and can choose the wrong order.", "r²SCAN's large moments on Mn made several metals' volumes over 5% too large in our tests."], "structure": {"cell": {"a": 3.348, "b": 10.695, "c": 6.164}, "sites": [["Mn", "2a", 0, 0, 0], ["Mn", "2b", 0.5, 0, 0.3474], ["Mn", "4d", 0, 0.1313, 0.6113], ["Fe", "4e", 0.5, 0.2184, 0.9159], ["P", "2b", 0.5, 0, 0.7485], ["P", "4d", 0, 0.1629, 0.2306]], "relaxed_in": "r²SCAN", "before_relaxation": {"source": "a calculated one from the Alexandria database", "space_group": "Amm2", "cell": {"a": 3.25, "b": 10.538, "c": 6.129}, "sites": [["Mn", "2a", 0, 0, 0], ["Mn", "2b", 0.5, 0, 0.3437], ["Mn", "4d", 0, 0.1309, 0.6152], ["Fe", "4e", 0.5, 0.2012, 0.9395], ["P", "2b", 0.5, 0, 0.7432], ["P", "4d", 0, 0.1648, 0.2436]]}}, "values": {"formation_energy_eV_per_atom": -0.453, "energy_above_hull_meV_per_atom": 89, "cohesive_energy_eV_per_atom": 4.05, "band_gap_eV": 0.0, "states_at_fermi_level_per_eV_per_atom": 0.43, "unenhanced_sommerfeld_coefficient_mJ_per_K2_per_mol_of_atoms": 1.01, "density_g_per_cm3": 6.39, "volume_Å3_per_atom": 12.26, "magnetic_order": "ferrimagnetic", "kind_of_order_is_decided_in_this_method": true, "net_moment_μB_per_formula_unit": 11.5, "dimensions_of_bonding": 3, "is_polar": true, "nearest_neighbours_Å": {"Mn–P": 2.25, "Fe–P": 2.39}, "neighbours": {"Mn1": "4 P (2 at 2.25 and 2 at 2.28 Å), 4 Mn (2 at 2.72 and 2 at 2.78 Å) and 4 Fe at 2.92 Å [MnP₄ tetrahedron, angles 94 to 115°]", "Mn2": "5 P (1 at 2.47 and 4 at 2.52 Å) and 6 Mn at 2.72 Å", "Mn3": "4 P (1 at 2.32, 2 at 2.34 and 1 at 2.37 Å), 4 Fe (2 at 2.61 and 2 at 2.68 Å) and 4 Mn (2 at 2.72, 1 at 2.78 and 1 at 2.81 Å) [MnP₄ tetrahedron, angles 91 to 117°]", "Fe": "5 P (2 at 2.39, 1 at 2.55 and 2 at 2.63 Å) and 6 Mn (2 at 2.61, 2 at 2.68 and 2 at 2.92 Å)", "P1": "7 Mn (2 at 2.28, 4 at 2.34 and 1 at 2.47 Å) and 2 Fe at 2.55 Å", "P2": "5 Mn at 2.25 to 2.52 Å and 4 Fe (2 at 2.39 and 2 at 2.63 Å)"}, "shortest_distances_of_other_pairs_Å": {"Fe–Fe": 3.16}, "lowest_mixture_of_other_formulas": [{"formula": "MnFeP", "space_group": "P-62m", "share_of_atoms": 0.667, "formation_energy_eV_per_atom": -0.536, "structure_is_by_analogy": true}, {"formula": "Mn2P", "space_group": "Pnma", "share_of_atoms": 0.333, "formation_energy_eV_per_atom": -0.553, "structure_is_by_analogy": true}], "energy_above_that_mixture_meV_per_atom": 89}, "notes_on_the_results": {"notes": ["Through their 4 P, Mn1 and Mn3 each share edges with 4 Mn and 4 Fe, and corners with 12 Mn (Mn–P–Mn 91 to 140°) and 4 Fe. Through its 5 P, Mn2 shares edges with 8 Mn and 4 Fe, and corners with 6 Mn (Mn–P–Mn 133 to 138°) and 10 Fe. Through its 5 P, Fe shares edges with 8 Mn and 4 Fe, and corners with 11 Mn and 5 Fe (Fe–P–Fe 132 to 133°).", "The formation energy is relative to antiferromagnetic δ-Mn (lower in r²SCAN than its usual form), ferromagnetic bcc Fe and black P (measured enthalpies usually start from red P or else from white P, which lies higher).", "The Mn₂P in the mixture lies 18 meV per atom below a measured form, which is in space group P-62m (COD 1539073)."]}, "run_times": {"relaxation_and_ground_state": ["The learned potential PET-OMat, first guess at the structure, which DFT may not use (9 atoms): 10 s on 4 vCPUs (AMD EPYC).", "r²SCAN single point, 25 runs (9 atoms): from 16 s (105 k-points, spin-polarised) to 61 s (480 k-points, spin-polarised, light settings) on 4 vCPUs (Intel Xeon), summing to 14 min.", "r²SCAN single point, 35 runs (spin-polarised): from 6 s to 39 s (both of those: 9 atoms, 420 k-points, light settings) on 16 vCPUs, summing to 9.2 min.", "r²SCAN relaxation, 11 runs (spin-polarised): from 12 s (9 atoms, 360 k-points, 4 steps) to 53 s (18 atoms, 180 k-points, 9 steps) on 16 vCPUs, summing to 5.0 min.", "r²SCAN single point (9 atoms, 360 k-points, spin-polarised, light settings): 92 s on 4 vCPUs (Intel Xeon).", "r²SCAN single point (9 atoms, 420 k-points, spin-polarised, light settings): 78 s on 16 vCPUs (AMD EPYC).", "r²SCAN single point with band energies (9 atoms, 792 k-points, bands at 328 k-points, spin-polarised): 29 s on 16 vCPUs (AMD EPYC).", "Together these used 5.3 vCPU-hours."]}}